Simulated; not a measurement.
{"formula": "Ti2VSi6", "space_group": "C222", "property": "electron–phonon coupling and superconductivity", "method": {"name": "Harmonic phonons and their coupling to the electrons by linear response in r²SCAN, without spin–orbit coupling, and then the isotropic Eliashberg equations, with an assumed μ* of 0.13, the conventional value (arXiv:cond-mat/9604124), which we take at the phonons' root mean square energy", "program": "dft", "known_error": "In our tests on 39 superconductors it gave 0.3 to 5.5 times the measured transition temperature, and typically 1.3 times, on 20 its λ was typically 1.5 times the value inferred from experiment, and a few metals that hardly superconduct, or don't, got transitions of up to 12 K."}, "notes": ["The mesh of phonons stands for a supercell 11 Å wide. The electrons' smearing of 0.4 eV, with which the phonons were calculated, can hide a weak charge-density wave. For the sums over the Fermi surface, the phonons and their coupling were interpolated onto a much denser mesh.", "With an eighth of the points on the mesh for the Fermi surface, λ comes out within 1%. The full mesh's density of states is within 3% of the converged one. The phonons' own mesh wasn't refined. At q = (0, 0, 0.5), q = (0, 1, 0.5) and q = (0.5, 0.5, 0.5) in the reciprocal axes of the cell that is given, where a distortion would double the primitive cell, the phonons are merely interpolated, so an instability there could be missed.", "A transition temperature of zero means that none was found down to 0.1 K."], "values": {"electron_phonon_coupling_lambda": 0.25, "lambda_by_the_element_that_moves": {"Ti": 0.06, "V": 0.03, "Si": 0.16}, "three_lowest_branches_share_of_lambda_percent": 15, "most_strongly_coupled_share_of_the_zone_that_gives_half_of_lambda_percent": 42, "superconducting_temperature_K": 0.0, "superconducting_temperature_at_other_mu_star_K": {"0.10": 0, "0.16": 0}, "superconducting_temperature_anisotropic_K": 0.0, "sommerfeld_coefficient_with_phonon_enhancement_mJ_per_K2_per_mol_of_formula_units": 8.1, "states_of_both_spins_at_fermi_level_per_eV_per_atom": 0.31, "plasma_energy_eV": 4.2, "root_mean_square_fermi_speed_1e6_m_per_s": 0.54, "coupling_weighted_logarithmic_mean_phonon_energy_meV": 32, "coupling_weighted_root_mean_square_phonon_energy_meV": 35, "lambda_times_mean_square_phonon_energy_meV2": 310, "phonon_energy_below_which_half_of_lambda_lies_meV": 33, "highest_phonon_energy_meV": 55}, "structure": {"cell": {"a": 4.636, "b": 8.073, "c": 6.471}, "sites": [["Ti", "4k", 0.25, 0.25, 0.6658], ["V", "2a", 0, 0, 0], ["Si", "4g", 0, 0.3359, 0], ["Si", "8l", 0.2423, 0.4211, 0.3298]], "relaxed_in": "r²SCAN", "starting_structure": "a calculated one from the Alexandria database"}, "ground_state": {"method": "r²SCAN", "program": "dft", "energy_above_hull_meV_per_atom": 27, "magnetic_order": "none"}, "run_times": {"this_property": ["r²SCAN single point, 2 runs (9 atoms): 9 s (90 k-points) and 27 s (756 k-points) on 4 vCPUs (Intel Xeon).", "r²SCAN relaxation (9 atoms, 320 k-points, 5 steps): 20 s on 16 vCPUs (Intel Xeon).", "r²SCAN DFPT electron–phonon coupling with its ground state, Boltzmann resistivity and Eliashberg equations (9 atoms, 432 k-points, 16-point q-mesh, 8,192-point fine k- and q-mesh): 55 min on 60 vCPUs (Intel Xeon).", "Together these used 55 vCPU-hours."]}}